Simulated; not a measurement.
{"reaction": "[VO(OH)(H₂O)₄]⁺ + e⁻ ⇌ [V(OH)₃(H₂O)₃]", "what": "Reduction of V(IV) with only water's ligands, at a net charge of +1, to V(III), with no proton", "about": "An equilibrium in water at 25 °C and infinite dilution, of the sort that decides what wet etches, cleans and polishes dissolve and keep in solution. A complex here has one central atom, and is given in its lowest form found, with whatever number of bound waters that has. Ions and ligands are crossed to fill series, so many of these species would really precipitate, polymerise or react further, or form too slowly to be seen, and none of that is considered.", "series": ["Reduction of M(IV) with only water's ligands, at a net charge of +1, to M(III), with no proton", "Reduction of V(IV) with only water's ligands, at a net charge of q, to V(III), with no proton"], "method": {"solvent": "There are two models of the water, both inside a continuum. The fuller one gives each solute 12 explicit outer waters, beyond any that are bound to its centre. The other has no outer waters. The continuum has no hydrogen bonds, and hydrates small or highly charged ions too weakly, so without outer waters a reaction that neutralises charge is often too favourable by many powers of ten.", "structures": "The learned potential OrbMol-v2, with a cheap continuum and corrections from DFT, searched the number of bound waters, the donors, the protons' places, the shape and the conformation. The lowest forms were then relaxed in B3LYP-D4 by PySCF, in C-PCM water with SMD's radii, with def2-SVP on H to F, def2-TZVP on heavier atoms (less the main groups' f functions), and diffuse functions on N, chalcogens and halogens. They were ranked by their free energy in ωB97M-V, the main method, less 8 kJ/mol for each bound water, which is our estimate of its gain from outer waters. The lowest was given outer waters, as were any close second and any likely form with one or two more bound waters, which may last only among outer ones. The lowest of those was then taken, by that method and the potential's vibrations, or by DFT's own where those were in doubt. It's used in every method. The model with no outer waters uses the form from which that cluster was begun, which needn't be its own lowest. Except under its clusters, a species is described below as it is with no outer waters.", "outer_waters": "The learned potential searched about 250 arrangements of the outer waters on that form, and B3LYP-D4 relaxed the whole of the likeliest cluster in which the solute keeps its protons and ligands. Its vibrations are from one-sided differences of DFT's forces, less the potential's estimate of their anharmonic error. A solute X has the chemical potential of X(H₂O)₁₂, less that of (H₂O)₁₂ at a twelfth of the liquid's concentration. One minimum so stands for the liquid's many arrangements. Bound waters may come off as it relaxes, which leaves more than 12 outer ones, and those further ones are subtracted at water's own chemical potential. The solute's conformation isn't searched again among the waters, so it may keep an inner hydrogen bond that they would really open. A free ligand, or an ion with only water's ligands, usually has the mean of two or three independent searches. Any CCSD(T) value with outer waters is ωB97M-V's, plus what CCSD(T) changes in the reaction without them, in which each proton is for this counted as H₃O⁺ less H₂O. There is none if a species has another form among the waters.", "free_energies": "All methods share the terms for nuclear motion: a rigid rotor with B3LYP-D4's unscaled harmonic vibrations, from differences of its forces, with Grimme's free-rotor entropy for modes under about 100 cm⁻¹. Small imaginary wavenumbers, which waters' nearly free turns often give, count as real. The terms include the spin's multiplicity and the symmetry number, which for a complex and its clusters is that of its donors on the nearest ideal polyhedron, halved if it's chiral and its ligand isn't. A linear complex has the whole molecule's, if that is larger. Other forms, conformers and orbital degeneracy aren't counted. Solutes are at 1 mol/L, and water is the pure liquid.", "energies": "Final energies are single points by PySCF, in the def2-TZVPD basis with density fitting, in SMD's continuum of water at 25 °C, with SMD18's radii for Br and I and at least 2 Å for each metal. Elements past Kr have def2's scalar-relativistic core potentials, and there is no other relativity, no spin–orbit coupling and no counterpoise correction. The second continuum is C-PCM, with 1.2 times the van der Waals radii (1.32 Å for H, and at least 2.4 Å for metals) and no surface tensions. The values in a vacuum are on the same structures. There most ions with two or more negative charges don't bind their last electrons, which only the basis holds in. Open shells are unrestricted. Several fillings of the centre's open shell were tried where its levels lie close.", "water": "With outer waters, a water molecule's chemical potential is the step from (H₂O)₁₂ to (H₂O)₁₃, by the means of about 16 searches of each. Without them, it's that of one molecule in the continuum, at 55.34 mol/L.", "protons": "With outer waters, the proton's chemical potential is calculated, as the step from (H₂O)₁₂ to H⁺(H₂O)₁₂. Without them it isn't calculated: its hydration free energy is −1112.5 kJ/mol, which Tissandier and colleagues derived from measurements (as given by Kelly, Cramer and Truhlar, J. Phys. Chem. B 111, 408).", "electrons": "The electron is at the standard hydrogen electrode, with H₂ gas at 1 bar calculated in the same method.", "properties": "Charges, spins and Wiberg's bond orders are of ωB97M-V's orbitals in SMD, in intrinsic atomic orbitals that are built on the free atoms' Hartree–Fock orbitals. The frontier levels are that calculation's too, where the lowest empty one is often a diffuse state, and the dipole is about the centre of mass.", "tests": "Of 464 species that were searched again with twice the starts, 13 came out over 14 kJ/mol lower with outer waters, which is 2.5 powers of ten in a constant, and 13 as much higher. The largest fall was 25 kJ/mol. Of 925 searches of outer waters on ions that had several, 1 ended over 25 kJ/mol above their middle one, or the lower of two. Such a stray is left out, but wouldn't be noticed in a complex with a ligand, which nearly always has only one. In 189 reactions with no outer waters, ωB97M-V/def2-QZVPPD was 2.9 kJ/mol from the main method on average (4.2% of their free energies' mean size). In 189 reactions with no outer waters, ωB97M-V by Psi4 was 0.9 kJ/mol from the main method on average (1.3% of their free energies' mean size).", "runs": "The runs below include those on rival forms, whose warnings needn't apply to the forms that are used."}, "results": [{"model": "with 12 outer waters", "equation": "[VO(OH)(H₂O)₄]⁺ + e⁻ ⇌ [V(OH)₃(H₂O)₃]", "known_error": "Against 76 potentials that were measured, or follow from measured constants, ωB97M-V's values with 12 outer waters were 0.20 V off on average (34% of their mean size), with a mean error of +0.12. The other methods' average misses were: PBE0-D3(BJ) 0.19, r²SCAN-D4 0.31, CCSD(T) 0.08 (on 12). Between like-charged cases that differ only in the ion or the ligand, the 104 changes were off by 35% of their measured mean size, and 96% of the 83 of 0.2 V or more had the right sign. Within one oxidation state, the 46 changes were off by 14% of their measured mean size, and 100% of the 35 of 0.2 V or more had the right sign. The check of ωB97M-V, whose marks were 0.3 V, 50% and 85%, was passed. For the 4 with this case's charges, the mean error was +0.19. For the 3 with this ion, the mean error was +0.43. For the 47 with only water's ligands, the mean error was +0.14, with a standard deviation of 0.27.", "scatter": "Independent searches of one solute's outer waters scatter by about 6 kJ/mol, which here is a standard deviation of about 0.05 in the value.", "standard potential against the hydrogen electrode, in V": {"ωB97M-V": 0.25, "PBE0-D3(BJ)": 0.24, "r²SCAN-D4": -0.16}, "agreement": "The 3 methods differ in sign, and span 0.41, or 164% of ωB97M-V's value. They share the structures and the model of the water, whose errors aren't in that spread."}, {"model": "with no outer waters", "equation": "[VO(OH)(H₂O)₄]⁺ + e⁻ ⇌ [V(OH)₃(H₂O)₃]", "known_error": "Against 76 potentials that were measured, or follow from measured constants, ωB97M-V's values with no outer waters were 0.47 V off on average (83% of their mean size), with a mean error of +0.43. The other methods' average misses were: PBE0-D3(BJ) 0.36, r²SCAN-D4 0.27, LC-ωPBE-D3(BJ) 0.44, CCSD(T) 0.29 (on 12). Between like-charged cases that differ only in the ion or the ligand, the 104 changes were off by 29% of their measured mean size, and 99% of the 83 of 0.2 V or more had the right sign. Within one oxidation state, the 46 changes were off by 18% of their measured mean size, and 100% of the 35 of 0.2 V or more had the right sign. The check of ωB97M-V, whose marks were 0.3 V, 50% and 85%, was missed. For the 4 with this case's charges, the mean error was +0.48. For the 3 with this ion, the mean error was +0.51. For the 47 with only water's ligands, the mean error was +0.43, with a standard deviation of 0.37.", "standard potential against the hydrogen electrode, in V": {"ωB97M-V": 0.22, "PBE0-D3(BJ)": -0.04, "r²SCAN-D4": -0.39, "LC-ωPBE-D3(BJ)": 0.02}, "agreement": "The 4 methods differ in sign, and span 0.61, or 277% of ωB97M-V's value. They share the structures and the model of the water, whose errors aren't in that spread.", "in_another_continuum": {"ωB97M-V in C-PCM": 0.24}}], "free_energy's_parts_kJ_per_mol, with H₂ as the reductant": {"ωB97M-V energy in a vacuum": 923.8, "ωB97M-V SMD solvation": 196.1, "the protons' cited hydration": -1112.5, "B3LYP-D4 nuclear motion, with spin and symmetry": -28.2, "total with no outer waters": -20.8, "ωB97M-V change to the model with outer waters": -3.4, "total with 12 outer waters": -24.3}, "species": [{"species": "[VO(OH)(H₂O)₄]⁺", "spin": "doublet", "spins_tried": ["doublet"], "ωB97M-V_⟨S²⟩": 0.764, "coordination_number": 6, "shape": "distorted octahedral", "opposite_each_other": ["H₂O and H₂O", "H₂O and O", "H₂O and OH"], "bonds_to_the_centre": [{"donor": "O", "B3LYP-D4_lengths_Å": [1.595], "ωB97M-V_bond_orders": [2.03]}, {"donor": "OH", "B3LYP-D4_lengths_Å": [1.867], "ωB97M-V_bond_orders": [0.71]}, {"donor": "H₂O", "B3LYP-D4_lengths_Å": [2.069, 2.071, 2.141, 2.345], "ωB97M-V_bond_orders": [0.32, 0.32, 0.26, 0.14]}], "ωB97M-V_charges_e": {"V": 1.43, "H₂O, on average": 0.16, "OH": -0.52, "O": -0.56}, "ωB97M-V_spin_on_the_centre": 1.12, "most_positive_proton": {"on": "O", "ωB97M-V_charge_e": 0.444, "B3LYP-D4_bond_length_Å": 0.972}, "ωB97M-V_levels_eV": {"highest filled": -9.969, "lowest empty": 0.413}, "ωB97M-V_dipole_D": 13.17, "ωB97M-V_SMD_solvation_energy_kJ_per_mol": -404.9, "B3LYP-D4_zero_point_energy_kJ_per_mol": 304.3, "symmetry_number": 1, "searched": {"relaxations by the learned potential": 396, "constitutions ranked by DFT": 20, "forms that DFT began to relax": 12}, "other_forms": [{"form": "[VO(OH)(H₂O)₃]⁺", "spin": "doublet", "shape": "trigonal bipyramidal", "donors": {"OH": 1, "H₂O": 3, "O": 1}, "free_energy_above_it_with_no_outer_waters_kJ_per_mol": {"ωB97M-V": -0.2, "PBE0-D3(BJ)": -4.4, "r²SCAN-D4": 0.8, "LC-ωPBE-D3(BJ)": -4.4}}], "B3LYP-D4_harmonic_wavenumbers_cm⁻¹": "44 112 126 141 147 159 170 182 193 205 209 241 244 279 308 341 373 388 401 435 446 455 535 584 625 670 692 822 1011 1551 1581 1586 1596 3732 3735 3743 3756 3783 3806 3810 3822 3830", "B3LYP-D4_atoms_Å": "V 0.000 0.000 0.000; O 1.085 -1.622 -0.694; O -1.191 1.201 1.192; O 1.680 0.479 1.237; O -0.102 -1.381 1.892; O -1.513 -0.888 -0.638; O 0.427 1.083 -1.089; H 1.872 -1.896 -0.193; H 0.585 -2.431 -0.896; H -2.067 0.860 1.439; H -0.793 1.557 2.005; H 1.934 1.414 1.292; H 1.634 0.145 2.149; H -0.254 -2.313 1.667; H -0.823 -1.148 2.499; H -2.357 -0.414 -0.577", "its_clusters_with_outer_waters": [{"hydrogen_bonds_given_to_the_outer_waters": 8, "hydrogen_bonds_taken_from_them": 4, "ωB97M-V_charge_on_them_e": 0.36, "B3LYP-D4_bonds_to_the_centre_Å": {"O": [1.59], "OH": [1.968], "H₂O": [2.031, 2.066, 2.082, 2.333]}, "ωB97M-V_chemical_potential_less_that_with_no_outer_waters_kJ_per_mol": -33.2}, {"hydrogen_bonds_given_to_the_outer_waters": 9, "hydrogen_bonds_taken_from_them": 3, "ωB97M-V_charge_on_them_e": 0.33, "B3LYP-D4_bonds_to_the_centre_Å": {"O": [1.591], "OH": [1.944], "H₂O": [2.056, 2.061, 2.093, 2.336]}, "ωB97M-V_chemical_potential_less_that_with_no_outer_waters_kJ_per_mol": -20.9}, {"hydrogen_bonds_given_to_the_outer_waters": 8, "hydrogen_bonds_taken_from_them": 4, "ωB97M-V_charge_on_them_e": 0.36, "B3LYP-D4_bonds_to_the_centre_Å": {"O": [1.601], "OH": [1.948], "H₂O": [2.049, 2.069, 2.118, 2.219]}, "ωB97M-V_chemical_potential_less_that_with_no_outer_waters_kJ_per_mol": -30.6}], "the_first_cluster's_B3LYP-D4_atoms_Å": "V 0.000 0.000 0.000; O 1.504 -1.316 -0.522; O -1.372 1.066 1.052; O 1.401 1.221 0.938; O 0.250 -1.183 1.995; O -1.325 -1.407 -0.371; O -0.015 0.831 -1.356; H 2.332 -1.351 0.053; H 1.188 -2.242 -0.663; H -2.343 0.846 0.981; H -1.186 1.248 2.016; H 2.093 1.643 0.348; H 1.873 0.880 1.734; H 0.482 -2.139 1.893; H -0.509 -1.173 2.623; H -1.913 -1.150 -1.097; O -3.978 0.475 0.916; H -3.897 -0.478 1.162; H -4.467 0.888 1.644; O -1.909 -1.235 3.722; H -2.464 -1.622 2.997; H -1.831 -1.918 4.404; O -1.053 1.397 3.681; H -0.117 1.402 3.935; H -1.365 0.485 3.874; O -3.126 -2.052 1.462; H -2.412 -1.894 0.771; H -3.524 -2.912 1.264; O 0.058 -3.593 -0.784; H -0.108 -4.091 -1.598; H -0.625 -2.860 -0.727; O 2.766 -0.680 -2.963; H 2.224 -0.929 -2.183; H 2.919 -1.512 -3.437; O 3.283 2.331 -0.549; H 3.865 1.569 -0.813; H 2.933 2.684 -1.382; O 3.713 -1.402 0.919; H 3.476 -0.946 1.755; H 3.809 -2.359 1.157; O 2.498 -0.106 3.043; H 2.579 0.145 3.975; H 1.644 -0.592 2.942; O 4.755 0.128 -1.176; H 4.172 -0.189 -1.904; H 4.507 -0.442 -0.415; O 0.919 -3.843 1.742; H 0.564 -3.972 0.828; H 0.420 -4.447 2.312; O 3.654 -4.057 1.511; H 4.053 -4.312 2.357; H 2.679 -4.077 1.667"}, {"species": "[V(OH)₃(H₂O)₃]", "spin": "triplet", "spins_tried": ["triplet"], "ωB97M-V_⟨S²⟩": 2.008, "coordination_number": 6, "shape": "octahedral", "opposite_each_other": ["H₂O and H₂O", "H₂O and OH", "OH and OH"], "bonds_to_the_centre": [{"donor": "OH", "B3LYP-D4_lengths_Å": [1.895, 1.934, 1.935], "ωB97M-V_bond_orders": [0.7, 0.59, 0.59]}, {"donor": "H₂O", "B3LYP-D4_lengths_Å": [2.143, 2.146, 2.288], "ωB97M-V_bond_orders": [0.26, 0.27, 0.18]}], "ωB97M-V_charges_e": {"V": 1.41, "OH, on average": -0.6, "H₂O, on average": 0.13}, "ωB97M-V_spin_on_the_centre": 2.0, "most_positive_proton": {"on": "O", "ωB97M-V_charge_e": 0.433, "B3LYP-D4_bond_length_Å": 0.971}, "ωB97M-V_levels_eV": {"highest filled": -8.652, "lowest empty": 0.578}, "ωB97M-V_dipole_D": 10.27, "ωB97M-V_SMD_solvation_energy_kJ_per_mol": -208.8, "B3LYP-D4_zero_point_energy_kJ_per_mol": 293.8, "symmetry_number": 2, "searched": {"relaxations by the learned potential": 396, "constitutions ranked by DFT": 9, "forms that DFT began to relax": 13}, "other_forms": [{"form": "[V(OH)₃(H₂O)₂]", "spin": "triplet", "shape": "trigonal bipyramidal", "donors": {"OH": 3, "H₂O": 2}, "free_energy_above_it_with_no_outer_waters_kJ_per_mol": {"ωB97M-V": -17.1, "PBE0-D3(BJ)": -23.1, "r²SCAN-D4": -17.8, "LC-ωPBE-D3(BJ)": -22.0}}], "B3LYP-D4_harmonic_wavenumbers_cm⁻¹": "33i 77 82 131 138 142 168 184 191 210 220 230 237 248 271 313 326 356 373 436 444 495 496 532 559 585 607 704 713 761 1552 1581 1596 3747 3748 3758 3790 3798 3799 3819 3822 3841", "B3LYP-D4_atoms_Å": "V 0.000 0.000 0.000; O -1.888 0.234 -0.348; O 0.282 -1.710 -0.766; O 0.526 0.885 -1.883; O 1.754 0.330 0.749; O -0.547 -0.854 1.887; O -0.312 2.097 0.860; H -1.456 -0.665 2.172; H 2.382 0.798 0.179; H -0.110 1.533 -2.228; H -2.116 0.646 -1.194; H 0.126 -2.446 -0.155; H 0.487 2.648 0.859; H 1.388 1.331 -1.909; H 0.019 -0.596 2.634; H -0.995 2.620 0.410", "forms_compared_with_outer_waters": {"about": "Each is from its own search, and as DFT left it. Their free energies are by ωB97M-V and the learned potential's vibrations, and are unsure by about 10 kJ/mol. ", "forms": [{"form": "[V(OH)₃(H₂O)₃]", "spin": "triplet", "shape": "octahedral", "donors": {"OH": 3, "H₂O": 3}, "free_energy_kJ_per_mol": 0}, {"form": "[V(OH)₃(H₂O)₂]", "spin": "triplet", "shape": "trigonal bipyramidal", "donors": {"OH": 3, "H₂O": 2}, "free_energy_kJ_per_mol": 19}]}, "its_clusters_with_outer_waters": [{"hydrogen_bonds_given_to_the_outer_waters": 7, "hydrogen_bonds_taken_from_them": 5, "ωB97M-V_charge_on_them_e": -0.04, "B3LYP-D4_bonds_to_the_centre_Å": {"OH": [1.909, 1.95, 1.967], "H₂O": [2.113, 2.116, 2.268]}, "ωB97M-V_chemical_potential_less_that_with_no_outer_waters_kJ_per_mol": -35.7}, {"hydrogen_bonds_given_to_the_outer_waters": 6, "hydrogen_bonds_taken_from_them": 6, "ωB97M-V_charge_on_them_e": -0.11, "B3LYP-D4_bonds_to_the_centre_Å": {"OH": [1.923, 1.932, 1.971], "H₂O": [2.102, 2.144, 2.206]}, "ωB97M-V_chemical_potential_less_that_with_no_outer_waters_kJ_per_mol": -41.8}], "the_first_cluster's_B3LYP-D4_atoms_Å": "V 0.000 0.000 0.000; O -1.687 -0.714 -0.667; O 1.188 -1.365 -0.607; O 0.239 0.982 -1.859; O 1.350 1.124 0.885; O -0.315 -1.008 1.830; O -1.364 1.662 0.723; H -1.231 -1.311 2.063; H 1.849 1.763 0.339; H -0.256 1.837 -1.892; H -1.808 -0.568 -1.617; H 1.262 -2.104 0.016; H -1.027 2.076 1.550; H 1.167 1.189 -2.163; H 0.048 -0.606 2.659; H -2.274 1.331 0.901; O 0.709 0.105 4.139; H 0.529 1.036 3.873; H 1.632 -0.034 3.855; O 3.023 -0.277 2.350; H 2.748 -1.206 2.352; H 2.371 0.209 1.751; O 2.996 3.112 -0.387; H 3.809 3.000 0.176; H 2.795 4.059 -0.388; O 0.231 2.465 2.808; H 0.585 3.359 2.925; H 0.785 2.025 2.083; O 5.140 -0.155 0.537; H 4.661 -0.408 -0.286; H 4.458 -0.270 1.238; O 5.147 2.552 1.147; H 5.238 1.614 0.849; H 4.760 2.469 2.048; O -3.645 0.135 0.788; H -2.993 -0.255 0.114; H -4.481 0.282 0.323; O 2.748 1.549 -2.626; H 2.941 2.165 -1.881; H 3.150 0.691 -2.352; O -2.831 -1.782 2.526; H -3.313 -1.099 1.997; H -2.995 -1.551 3.453; O -1.299 3.224 -1.539; H -1.402 2.833 -0.641; H -0.789 4.037 -1.405; O 3.932 2.029 3.640; H 3.122 2.550 3.756; H 3.614 1.148 3.349; O 3.561 -0.870 -1.637; H 2.657 -1.110 -1.259; H 3.814 -1.601 -2.220"}], "run_times": ["a search by a learned potential (OrbMol-v2, with a cheap continuum), with single points by B3LYP-D4 in C-PCM water in PySCF, 3 runs (3 to 16 atoms): 18 to 159 s each on 8 vCPUs (AMD EPYC, Intel Xeon).", "relaxation of the likeliest forms by B3LYP-D4 in C-PCM water, in PySCF, 5 runs (16 atoms): 130 to 553 s each on 8 vCPUs (AMD EPYC, Intel Xeon).", "a search by a learned potential (OrbMol-v2, with a cheap continuum), with single points and forces by B3LYP-D4 in C-PCM water in PySCF, 4 runs (16 atoms): 188 to 237 s each on 8 vCPUs (AMD EPYC).", "relaxation of the likeliest forms by B3LYP-D4 in C-PCM water, in PySCF (3 atoms): 17 s on 4 vCPUs (AMD EPYC).", "vibrations by B3LYP-D4 in C-PCM water, in PySCF, 2 runs (2 to 3 atoms): 5 to 7 s each on 4 vCPUs (AMD EPYC).", "def2-TZVPD single points in PySCF, in four functionals in SMD water, and in ωB97M-V also in C-PCM and a vacuum, 9 runs (2 to 16 atoms): 5 to 480 s each on 4 vCPUs (AMD EPYC, Intel Xeon).", "vibrations by B3LYP-D4 in C-PCM water, in PySCF, 4 runs (13 to 16 atoms): 149 to 246 s each on 16 vCPUs (AMD EPYC).", "a search of outer waters by a learned potential (OrbMol-v2, with a cheap continuum), 7 runs (49 to 52 atoms): 564 to 849 s each on 32 vCPUs (AMD EPYC, Intel Xeon).", "relaxation with outer waters by B3LYP-D4 in C-PCM water, in PySCF, 7 runs (49 to 52 atoms): 761 to 1,552 s each on 16 vCPUs (AMD EPYC, Intel Xeon).", "vibrations with outer waters by B3LYP-D4 in C-PCM water, in PySCF, 15 runs (52 atoms): 1,396 to 1,917 s each on 32 vCPUs (AMD EPYC, Intel Xeon).", "def2-TZVPD single points in PySCF, in three functionals in SMD water, 7 runs (49 to 52 atoms): 1,018 to 1,637 s each on 16 vCPUs (AMD EPYC, Intel Xeon).", "relaxation by B3LYP-D4 in C-PCM water, in PySCF (2 atoms): 17 s on 4 vCPUs (AMD EPYC)."]}